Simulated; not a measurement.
{"formula": "Cu2SiTe3", "space_group": "Cc", "property": "point defect", "of": {"defect": "F on Te's site", "site": ["Te", "4a", 0.3799, 0.084, 0.1345]}, "method": {"name": "r²SCAN+rVV10 supercell at one k-point, searched from several starting structures in PBEsol, corrected for its size, and set against HSE06's band edges", "program": "VASP 6.6.1, with our DFT code for the band edges and the permittivity, and pydefect 0.10.1 for the correction"}, "notes": ["F₂ is taken as no richer than at 1000 K and 1 bar, and all else is at 0 K.", "Only the nearest neighbours are listed, so longer bonds may be left out.", "The remaining notes are on the crystal's structure and ground state.", "The ground state's two gaps alone don't show whether spin–orbit coupling has inverted the bands.", "r²SCAN+rVV10 puts Cu's and Ag's filled d levels too high, so such a compound's gap is typically 0.6 to 1.1 eV too narrow, and can close.", "With spin–orbit coupling a gap in r²SCAN+rVV10 is usually too narrow, unless the bands are inverted, so it needn't be nearer the real one than the gap without."], "caution": "Some of these results are doubtful; see the notes after them.", "values": {"host_band_gap_eV": 0.87, "stable_charges": null, "transition_levels": [{"charges": "0/-1", "above_valence_band_eV": null, "below_conduction_band_eV": null}], "formation_energy_with_fermi_level_at_valence_band_top_eV": {"0": null, "-1": 2.56}, "formation_energy_with_fermi_level_in_mid_gap_eV": null, "growth_for_these_energies": {"favours_the_defect": "most", "chemical_potentials_from_elements_at_0_K_eV": {"F": -4.25, "Te": -0.15}, "in_equilibrium_with": ["the phases into which the crystal would decompose, in its place", "solid Cu₄Si from our own calculations", "solid Si₂Te₃ from our own calculations", "solid Cu₃SiTe₄ from Alexandria", "solid SiF₄ from the Materials Project"]}}, "structure": {"cell": {"a": 7.191, "b": 12.532, "c": 7.208, "beta": 108.97}, "sites": [["Cu", "4a", 0, 0.0851, 0], ["Cu", "4a", 0.0127, 0.2534, 0.5045], ["Si", "4a", 0.0219, 0.415, 0.0201], ["Te", "4a", 0.3799, 0.084, 0.1345], ["Te", "4a", 0.3858, 0.2481, 0.6329], ["Te", "4a", 0.391, 0.4151, 0.1265]], "relaxed_in": "r²SCAN+rVV10", "starting_structure": "a calculated one from the Materials Project"}, "ground_state": {"method": "r²SCAN+rVV10", "program": "our DFT code", "energy_above_hull_meV_per_atom": 21, "magnetic_order": "none"}, "notes_on_the_results": {"notes": ["Charges from +1 to −1 were calculated, in a supercell of 48 atoms whose images lie 11.0 Å apart. There, at one mean-value k-point, away from Γ, VASP relaxed twelve defect structures with PBEsol, and then, with r²SCAN+rVV10, the best at each charge that the defect held. A relaxation stops, often at its first step in the second functional, once it is predicted to gain under 4 meV more in the first or 8 meV in the second, and that gain is counted. One that runs out of steps may have up to 50 meV left. The size correction (after Kumagai and Oba) uses a static permittivity of 11.8 to 14.0 by axis, from our DFT code's perturbation theory with r²SCAN. That functional gives this crystal a direct gap of only 0.52 eV, so the permittivity is a rough one, from a coarse k-mesh that avoids the points of high symmetry. Of three sites it is on the one that is lowest at a charge of +1, by 0.44 and 0.95 eV in PBEsol. Its other charges were started only there, and on another site its levels may differ.", "Aligned by the mean electrostatic potential, HSE06's valence-band top lies 0.38 eV below r²SCAN+rVV10's, and its conduction-band bottom 0.09 eV above r²SCAN+rVV10's, whose gap is 0.41 eV with the supercell's settings. These values leave out spin–orbit coupling, which narrows the ground state's gap by 0.15 eV. Unless it is said below, a deep level stays put while those edges move, so its depth changes by that edge's shift.", "At a charge of −1, it has 1 Si at 1.63 Å, where Te had 2 Cu at 2.55 to 2.59 Å and 2 Si at 2.60 to 2.63 Å (of which 2 Cu are now 3.57 to 3.72 Å away and 1 Si is now 2.89 Å away), and lies 1.2 Å off the site.", "These energies put the crystal 21 meV per atom above its competing phases of other formulas, which is within the functional's error, so it is taken as level with them, which narrows the chemical potentials' range or fixes them.", "By a count of its electrons it could be a donor, but no run at a positive charge gave a state that is counted. r²SCAN's valence band lies above HSE06's, and may cover a donor level. So any level near that band may be wrong, and a positive charge may be stable. The hole at a charge of 0 may then be deep, so that charge's energy and levels aren't settled. That charge may be the lowest in mid-gap, so the energy there isn't settled.", "These numbers aren't settled, and are only for information. The charges that came out stable are 0 and −1. With the Fermi level at the valence-band top, the formation energy came out at 2.53 eV at a charge of 0. Counted from the valence-band top, the runs put the level (0/−1) at 0.03 eV. In mid-gap the formation energy came out at 2.12 eV.", "The remaining notes are on the crystal's structure and ground state.", "Only estimates put some other structures of this formula higher, so one may still be lower. They rest on stored DFT results in our DFT code's r²SCAN, shifted by a fit to the scale of our DFT code's r²SCAN+rVV10. Only the shift depends on structures that a learned potential relaxed."], "on_the_method": {"known_error": "Twenty donors' levels were 0.15 eV from measured ones on average, but the seven deeper than 0.1 eV were 0.4 off and the worst 1.4; formation energies were 0.5 eV off for Schottky and Frenkel pairs, nearly all in halides, and a like calculation of neutral oxygen vacancies was 0.8 eV off."}}, "run_times": {"this_property": ["Our DFT code, r²SCAN single point (12 atoms, 36 k-points): 15 s on 4 vCPUs (Intel Xeon 6975P-C).", "Our DFT code, r²SCAN single point (12 atoms, 135 k-points): 18 s on 16 vCPUs (AMD EPYC).", "Our DFT code, r²SCAN single point with band energies (12 atoms, 80 k-points, bands at 146 k-points): 3 s on one H100 GPU.", "Our DFT code, r²SCAN single point with band energies (12 atoms, 80 k-points, bands at 37 k-points): 42 s on 4 vCPUs (Intel Xeon Platinum 8488C).", "Our DFT code, r²SCAN single point with band energies (12 atoms, 80 k-points, bands at 15 k-points): 9 s on 16 vCPUs (AMD EPYC).", "Our DFT code, HSE06 single point with band energies (12 atoms, 60 k-points, bands at 4 k-points): 4.3 min on 16 vCPUs (AMD EPYC).", "Our DFT code, HSE06 single point (12 atoms, 60 k-points): 3.3 min on 16 vCPUs (AMD EPYC).", "Our DFT code, r²SCAN single point with band energies (12 atoms, 4×4×4 k-mesh, bands at 4 k-points): 17 s on 4 vCPUs (Intel Xeon 6975P-C).", "Our DFT code, r²SCAN DFPT permittivity and Born charges with their ground state (12 atoms, 3×3×3 k-mesh): 14 min on 4 vCPUs (Intel Xeon 6975P-C).", "Our DFT code, r²SCAN DFPT Γ-point phonons with their ground state (12 atoms, 3×3×3 k-mesh): 40 min on 16 vCPUs (Intel Xeon).", "pydefect, finite-size charge corrections, 11 runs: 2 s each on 4 vCPUs (AMD EPYC), summing to 22 s.", "Its runs, timed or not, include those on the perfect crystal, and any on an element, but not those behind its hull of competing phases."]}}